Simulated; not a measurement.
{"formula": "Bi12TiO20", "space_group": "I23", "property": "the elastic constants, and the bulk, shear and Young's moduli, in HSE06+D3", "method": {"name": "small strains in HSE06, starting from the crystal as relaxed in HSE06+D3", "program": "dft", "run_in": "HSE06+D3", "as_run": ["The DFT code strained the relaxed crystal in HSE06+D3. Its stresses are corrected for a coarse k-mesh by runs of r²SCAN+rVV10."], "in_general": "The crystal is relaxed in HSE06, with D3 dispersion if its ground state is in HSE06+D3 or has layers, chains or molecules, and strained slightly along each independent direction, in its magnetic order. Each cell's atoms are relaxed on a coarse k-mesh, and r²SCAN's change of stress on a fine one corrects for that, except in magnetic, correlated or nearly gapless insulators. The moduli are Hill's means at 0 K. The DFT code relaxes the crystal and each strained cell's atoms, and gives the stresses. Our own scripts combine them and fit the constants."}, "notes": ["The DFT code strained the relaxed crystal in HSE06+D3. Its stresses are corrected for a coarse k-mesh by runs of r²SCAN+rVV10."], "structure": {"cell": {"a": 10.058}, "sites": [["Bi", "24f", 0.015, 0.1749, 0.3198], ["Ti", "2a", 0, 0, 0], ["O", "8c", 0.192, 0.192, 0.192], ["O", "8c", 0.3961, 0.3961, 0.3961], ["O", "24f", 0.0133, 0.3657, 0.7501]], "relaxed_in": "HSE06+D3", "starting_structure": "a calculated one from the Materials Project"}, "values": {"bulk_modulus_in_HSE06+D3_in_GPa": 68, "shear_modulus_in_HSE06+D3_in_GPa": 38, "Young's_modulus_in_HSE06+D3_in_GPa": 96}, "notes_on_the_results": {"notes": ["Elastic constants in GPa (atoms relaxed under strains of about 1%): C₁₁ = 144, C₁₂ = 30.0, C₄₄ = 28.6.", "A polycrystal, by Hill's mean: bulk modulus 67.9 GPa, shear modulus 37.8 GPa, Young's modulus 95.7 GPa, Poisson's ratio 0.27.", "Held at HSE06+D3's lattice and not its own, and with its atoms relaxed, r²SCAN+rVV10 gives a bulk modulus of 76.8 GPa and a shear modulus of 39.0 GPa."]}, "run_times": {"this_calculation": ["r²SCAN+rVV10 relaxation in a fixed cell for the elastic constants, 3 runs (33 atoms, 32 k-points): from 56 s (7 steps) to 2.2 min (9 steps) on 16 vCPUs (AMD EPYC), summing to 5.2 min.", "HSE06+D3 relaxation in a fixed cell for the elastic constants, 2 runs (33 atoms, 2×2×2 k-mesh): 5.6 min (5 steps) and 7.8 min (7 steps) on 16 vCPUs (AMD EPYC).", "r²SCAN+rVV10 single point for the elastic constants, 2 runs (33 atoms, 2×2×2 k-mesh): 35 to 37 s each on 4 vCPUs (AMD EPYC).", "r²SCAN+rVV10 single point for the elastic constants, 2 runs (33 atoms, 32 k-points): 15 to 26 s each on 16 vCPUs.", "Together these used 5.2 vCPU-hours."]}}